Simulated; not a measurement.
{"series": "added HCl, on 4H-SiC(0001), with one H on each top Si atom", "what_changes": "the coverage", "about": "These values are gathered from the members' own records, and the series may have further members that aren't given here. A pair of members is compared in the methods that have both. The methods disagree on it if two put it in opposite orders, each by more than any stated margin, and it's otherwise too close to tell if one is within that margin. Signs are counted likewise. A percentage is null where the mean size is within the margin. Agreement between methods doesn't show that they're right.", "quantities": [{"quantity": "the mean energy of HCl(g) → HCl(surface, split or whole), in eV", "methods_and_checks": ["r²SCAN+rVV10, on the lowest structures that a search on learned potentials and DFT's relaxations found. A mean or a change counts from the starting surface. RPBE, rev-vdW-DF2 and HSE06 are single points on the r²SCAN+rVV10 structures and lattice, and of those only rev-vdW-DF2 has dispersion. The cell keeps the untreated lattice, so a modified layer can be strained. Energies have no zero-point, thermal or spin–orbit terms, and none is a barrier. Against measurements, r²SCAN+rVV10 overbound atoms on metals by a mean 12% of their bonds (28% for halogens), where RPBE erred by 5%, and its shifts of levels were off by 38%. Both missed our marks. No binding energy was checked on a semiconductor."], "members": [{"member": "1.0 per nm², or 1/12 for each (1×1) cell of the unreconstructed face", "note": "Back bonds broken in the cell: 1. Added atoms that lie beneath a neighbour: 0. Atoms other than H, N, O, S and halogens that lie over 1.2 Å from the starting places that they best match: 1 C (up to 1.3 Å). Still whole: 0 of the 1 HCl. A whole HCl that only dispersion holds didn't count, and would probably be lower.", "r²SCAN+rVV10": 0.36, "RPBE": 0.77, "rev-vdW-DF2": 0.36, "HSE06": 0.65}, {"member": "2.0 per nm², or 1/6 for each (1×1) cell of the unreconstructed face", "note": "Back bonds broken in the cell: 3. Added atoms that lie beneath a neighbour: 0. Atoms other than H, N, O, S and halogens that lie over 1.2 Å from the starting places that they best match: 1 Si (up to 3.7 Å; 1 lifted by over 1.5 Å, and at most 2.4). Still whole: 0 of the 2 HCl. New bonds among the surface's own atoms: 1 Si–Si.", "r²SCAN+rVV10": -0.59, "RPBE": -0.11, "rev-vdW-DF2": -0.51, "HSE06": -0.35}, {"member": "3.1 per nm², or 1/4 for each (1×1) cell of the unreconstructed face", "note": "Back bonds broken in the cell: 5. Added atoms that lie beneath a neighbour: 0. Atoms other than H, N, O, S and halogens that lie over 1.2 Å from the starting places that they best match: 1 C (up to 4.0 Å; 1 lifted by over 1.5 Å, and at most 3.9) and 1 Si (up to 2.4 Å). Still whole: 0 of the 3 HCl. New bonds among the surface's own atoms: 2 Si–Si.", "r²SCAN+rVV10": -0.64, "RPBE": -0.16, "rev-vdW-DF2": -0.56, "HSE06": -0.4}, {"member": "4.1 per nm², or 1/3 for each (1×1) cell of the unreconstructed face", "note": "Back bonds broken in the cell: 5. Added atoms that lie beneath a neighbour: 0. Atoms other than H, N, O, S and halogens that lie over 1.2 Å from the starting places that they best match: 1 C (up to 4.3 Å; 1 lifted by over 1.5 Å, and at most 2.6) and 1 Si (up to 3.2 Å; 1 lifted by over 1.5 Å, and at most 2.9). Still whole: 0 of the 4 HCl. New bonds among the surface's own atoms: 1 C–Si.", "r²SCAN+rVV10": -0.68, "RPBE": -0.22, "rev-vdW-DF2": -0.59, "HSE06": -0.45}, {"member": "6.1 per nm², or 1/2 for each (1×1) cell of the unreconstructed face", "note": "Back bonds broken in the cell: 7. Added atoms that lie beneath a neighbour: 1. Atoms other than H, N, O, S and halogens that lie over 1.2 Å from the starting places that they best match: 2 C (up to 4.5 Å; 2 lifted by over 1.5 Å, and at most 2.6) and 2 Si (up to 3.8 Å; 2 lifted by over 1.5 Å, and at most 3.3). Still whole: 0 of the 6 HCl. New bonds among the surface's own atoms: 1 C–Si.", "r²SCAN+rVV10": -0.66, "RPBE": -0.26, "rev-vdW-DF2": -0.58, "HSE06": -0.43}], "agreement": {"margin": 0.03, "all methods": {"on_each_member's_sign": {"agree": 5, "disagree": 0}, "on_each_pair's_order": {"agree": 7, "disagree": 0, "too_close_to_tell": 3}}, "RPBE against r²SCAN+rVV10": {"on_each_member's_sign": {"agree": 5, "disagree": 0}, "on_each_pair's_order": {"agree": 8, "disagree": 0, "too_close_to_tell": 2}, "mean_difference": 0.446, "mean_absolute_difference_as_percent_of_the_mean_size": 76.1, "mean_absolute_difference_in_changes_between_members_as_percent_of_their_mean_size": 10.7}, "rev-vdW-DF2 against r²SCAN+rVV10": {"on_each_member's_sign": {"agree": 5, "disagree": 0}, "on_each_pair's_order": {"agree": 7, "disagree": 0, "too_close_to_tell": 3}, "mean_difference": 0.066, "mean_absolute_difference_as_percent_of_the_mean_size": 11.3, "mean_absolute_difference_in_changes_between_members_as_percent_of_their_mean_size": 8.4}, "HSE06 against r²SCAN+rVV10": {"on_each_member's_sign": {"agree": 5, "disagree": 0}, "on_each_pair's_order": {"agree": 8, "disagree": 0, "too_close_to_tell": 2}, "mean_difference": 0.246, "mean_absolute_difference_as_percent_of_the_mean_size": 42.0, "mean_absolute_difference_in_changes_between_members_as_percent_of_their_mean_size": 6.0}}}, {"quantity": "the rise of the vacuum level over the slab's inside, in eV", "methods_and_checks": ["r²SCAN+rVV10, on the lowest structures that a search on learned potentials and DFT's relaxations found. A mean or a change counts from the starting surface. RPBE, rev-vdW-DF2 and HSE06 are single points on the r²SCAN+rVV10 structures and lattice, and of those only rev-vdW-DF2 has dispersion. The cell keeps the untreated lattice, so a modified layer can be strained. Energies have no zero-point, thermal or spin–orbit terms, and none is a barrier. Against measurements, r²SCAN+rVV10 overbound atoms on metals by a mean 12% of their bonds (28% for halogens), where RPBE erred by 5%, and its shifts of levels were off by 38%. Both missed our marks. No binding energy was checked on a semiconductor. A rebuilt layer's shift of levels depends on the structure that its search ended in, which all the methods share. In 76 such layers a second search moved it by a mean 22% (0.24 eV) in r²SCAN+rVV10, and by up to 2 eV, with a change of sign. It moved 78 plain overlayers' shifts by a mean 4%, and seven of those by 0.05 to 0.5 eV."], "members": [{"member": "1.0 per nm², or 1/12 for each (1×1) cell of the unreconstructed face", "r²SCAN+rVV10": 0.08, "RPBE": 0.07, "rev-vdW-DF2": 0.07, "HSE06": 0.1}, {"member": "2.0 per nm², or 1/6 for each (1×1) cell of the unreconstructed face", "r²SCAN+rVV10": 0.19, "RPBE": 0.19, "rev-vdW-DF2": 0.17, "HSE06": 0.23}, {"member": "3.1 per nm², or 1/4 for each (1×1) cell of the unreconstructed face", "r²SCAN+rVV10": 0.08, "RPBE": 0.07, "rev-vdW-DF2": 0.07, "HSE06": 0.13}, {"member": "4.1 per nm², or 1/3 for each (1×1) cell of the unreconstructed face", "r²SCAN+rVV10": 0.47, "RPBE": 0.46, "rev-vdW-DF2": 0.45, "HSE06": 0.53}, {"member": "6.1 per nm², or 1/2 for each (1×1) cell of the unreconstructed face", "r²SCAN+rVV10": 0.51, "RPBE": 0.5, "rev-vdW-DF2": 0.48, "HSE06": 0.57}], "agreement": {"margin": 0.03, "all methods": {"on_each_member's_sign": {"agree": 5, "disagree": 0}, "on_each_pair's_order": {"agree": 8, "disagree": 0, "too_close_to_tell": 2}}, "RPBE against r²SCAN+rVV10": {"on_each_member's_sign": {"agree": 5, "disagree": 0}, "on_each_pair's_order": {"agree": 9, "disagree": 0, "too_close_to_tell": 1}, "mean_difference": -0.008, "mean_absolute_difference_as_percent_of_the_mean_size": 3.0, "mean_absolute_difference_in_changes_between_members_as_percent_of_their_mean_size": 1.6}, "rev-vdW-DF2 against r²SCAN+rVV10": {"on_each_member's_sign": {"agree": 5, "disagree": 0}, "on_each_pair's_order": {"agree": 8, "disagree": 0, "too_close_to_tell": 2}, "mean_difference": -0.018, "mean_absolute_difference_as_percent_of_the_mean_size": 6.8, "mean_absolute_difference_in_changes_between_members_as_percent_of_their_mean_size": 4.0}, "HSE06 against r²SCAN+rVV10": {"on_each_member's_sign": {"agree": 5, "disagree": 0}, "on_each_pair's_order": {"agree": 9, "disagree": 0, "too_close_to_tell": 1}, "mean_difference": 0.046, "mean_absolute_difference_as_percent_of_the_mean_size": 17.3, "mean_absolute_difference_in_changes_between_members_as_percent_of_their_mean_size": 8.0}}}, {"quantity": "the energy to take off SiCl(g), in eV", "methods_and_checks": ["r²SCAN+rVV10. Each value is one local removal from the lowest structure that a search found, with ligands from within 5 Å. What stays behind was only relaxed, so a value is an upper bound, and can jump by several eV between members with the atom that was within reach and how well its hole heals. All the methods share those structures, so their agreement doesn't make such a jump a trend in etching. None has been checked against a measurement. RPBE, rev-vdW-DF2 and HSE06 are single points on the r²SCAN+rVV10 structures and lattice, and of those only rev-vdW-DF2 has dispersion. The cell keeps the untreated lattice, so a modified layer can be strained. Energies have no zero-point, thermal or spin–orbit terms, and none is a barrier."], "members": [{"member": "1.0 per nm², or 1/12 for each (1×1) cell of the unreconstructed face", "note": "Bonds cut: 3 C–Si, 1 Si–H and 1 Si–Cl. It had none of its 1 ligand, and took 1 from other atoms.", "RPBE": 5.77, "rev-vdW-DF2": 6.8, "HSE06": 6.63}, {"member": "3.1 per nm², or 1/4 for each (1×1) cell of the unreconstructed face", "note": "Bonds cut: 2 C–Si, 1 Si–Si, 1 Si–H and 1 Si–Cl. It had none of its 1 ligand, and took 1 from other atoms. With the rest in its lowest known form it would be 5.52 eV in r²SCAN+rVV10.", "r²SCAN+rVV10": 7.86, "RPBE": 6.36, "rev-vdW-DF2": 7.48, "HSE06": 7.49}]}]}